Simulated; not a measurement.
{"formula": "C9H13CuN4S4", "space_group": "P-1", "property": "electric field gradients and quadrupole couplings", "method": {"name": "r²SCAN+rVV10", "program": "dft", "known_error": "In our tests on 74 crystals, 83 quadrupole couplings of various elements lay typically 10% from the measured ones, and within 25% four times in five, though small ones can be far off."}, "notes": ["The gradients are for atoms at rest. Vzz is the tensor's principal value of largest size. A coupling is the size of eQVzz/h, for the isotope's tabulated quadrupole moment Q (Stone, IAEA, INDC(NDS)-0833, 2021). A site's number counts its element's sites in the structure's order.", "Our tests had no ²H, and no ¹⁴N in a molecule. Where water or a CH₃, NH₃ or NH₄ group turns, a measured coupling is an average, and can be far smaller.", "The remaining notes are on the crystal's structure and ground state.", "r²SCAN+rVV10 puts Cu's and Ag's filled d levels too high, so such a compound's gap is typically 0.6 to 1.1 eV too narrow, and can close."], "caution": "Some of these results are doubtful; see the notes after them.", "values": {"sites": {"Cu": {"Vzz_1e21_V_per_m2": -5.96, "asymmetry": 0.3, "Vzz_axis": "along a", "isotope": "63Cu", "quadrupole_coupling_size_MHz": 31.7, "highest_NQR_line_MHz": 16.1}, "C1": {"Vzz_1e21_V_per_m2": 2.95, "asymmetry": 0.86}, "C2": {"Vzz_1e21_V_per_m2": 1.41, "asymmetry": 0.43}, "C3": {"Vzz_1e21_V_per_m2": -1.39, "asymmetry": 0.64}, "C4": {"Vzz_1e21_V_per_m2": 1.2, "asymmetry": 0.36}, "C5": {"Vzz_1e21_V_per_m2": 2.86, "asymmetry": 0.94}, "C6": {"Vzz_1e21_V_per_m2": 1.19, "asymmetry": 0.61}, "C7": {"Vzz_1e21_V_per_m2": -1.45, "asymmetry": 0.46}, "C8": {"Vzz_1e21_V_per_m2": 2.97, "asymmetry": 0.03}, "C9": {"Vzz_1e21_V_per_m2": 2.92, "asymmetry": 0.06}, "N1": {"Vzz_1e21_V_per_m2": 5.94, "asymmetry": 0.83, "isotope": "14N", "quadrupole_coupling_size_MHz": 2.93, "highest_NQR_line_MHz": 2.81}, "N2": {"Vzz_1e21_V_per_m2": -8.16, "asymmetry": 0.92, "isotope": "14N", "quadrupole_coupling_size_MHz": 4.03, "highest_NQR_line_MHz": 3.95}, "N3": {"Vzz_1e21_V_per_m2": 5.68, "asymmetry": 0.95, "isotope": "14N", "quadrupole_coupling_size_MHz": 2.81, "highest_NQR_line_MHz": 2.77}, "N4": {"Vzz_1e21_V_per_m2": -7.94, "asymmetry": 0.94, "isotope": "14N", "quadrupole_coupling_size_MHz": 3.92, "highest_NQR_line_MHz": 3.87}, "H1": {"Vzz_1e21_V_per_m2": 2.86, "asymmetry": 0.13, "isotope": "2H", "quadrupole_coupling_size_MHz": 0.198, "highest_NQR_line_MHz": 0.155}, "H2": {"Vzz_1e21_V_per_m2": 2.77, "asymmetry": 0.03, "isotope": "2H", "quadrupole_coupling_size_MHz": 0.191, "highest_NQR_line_MHz": 0.145}, "H3": {"Vzz_1e21_V_per_m2": 2.81, "asymmetry": 0.05, "isotope": "2H", "quadrupole_coupling_size_MHz": 0.194, "highest_NQR_line_MHz": 0.148}, "H4": {"Vzz_1e21_V_per_m2": 2.79, "asymmetry": 0.05, "isotope": "2H", "quadrupole_coupling_size_MHz": 0.193, "highest_NQR_line_MHz": 0.147}, "H5": {"Vzz_1e21_V_per_m2": 2.76, "asymmetry": 0.03, "isotope": "2H", "quadrupole_coupling_size_MHz": 0.191, "highest_NQR_line_MHz": 0.144}, "H6": {"Vzz_1e21_V_per_m2": 2.77, "asymmetry": 0.04, "isotope": "2H", "quadrupole_coupling_size_MHz": 0.192, "highest_NQR_line_MHz": 0.146}, "H7": {"Vzz_1e21_V_per_m2": 2.76, "asymmetry": 0.04, "isotope": "2H", "quadrupole_coupling_size_MHz": 0.191, "highest_NQR_line_MHz": 0.145}, "H8": {"Vzz_1e21_V_per_m2": 2.73, "asymmetry": 0.04, "isotope": "2H", "quadrupole_coupling_size_MHz": 0.189, "highest_NQR_line_MHz": 0.143}, "H9": {"Vzz_1e21_V_per_m2": 2.8, "asymmetry": 0.03, "isotope": "2H", "quadrupole_coupling_size_MHz": 0.193, "highest_NQR_line_MHz": 0.147}, "H10": {"Vzz_1e21_V_per_m2": 2.8, "asymmetry": 0.05, "isotope": "2H", "quadrupole_coupling_size_MHz": 0.193, "highest_NQR_line_MHz": 0.148}, "H11": {"Vzz_1e21_V_per_m2": 2.79, "asymmetry": 0.03, "isotope": "2H", "quadrupole_coupling_size_MHz": 0.193, "highest_NQR_line_MHz": 0.146}, "H12": {"Vzz_1e21_V_per_m2": 2.77, "asymmetry": 0.05, "isotope": "2H", "quadrupole_coupling_size_MHz": 0.191, "highest_NQR_line_MHz": 0.146}, "H13": {"Vzz_1e21_V_per_m2": 2.65, "asymmetry": 0.05, "isotope": "2H", "quadrupole_coupling_size_MHz": 0.183, "highest_NQR_line_MHz": 0.14}, "S1": {"Vzz_1e21_V_per_m2": 18.1, "asymmetry": 0.79, "isotope": "33S", "quadrupole_coupling_size_MHz": 30.4, "highest_NQR_line_MHz": 16.7}, "S2": {"Vzz_1e21_V_per_m2": 18.8, "asymmetry": 0.79, "isotope": "33S", "quadrupole_coupling_size_MHz": 31.5, "highest_NQR_line_MHz": 17.3}, "S3": {"Vzz_1e21_V_per_m2": -22.5, "asymmetry": 0.9, "isotope": "33S", "quadrupole_coupling_size_MHz": 37.8, "highest_NQR_line_MHz": 21.3}, "S4": {"Vzz_1e21_V_per_m2": -22.8, "asymmetry": 0.79, "isotope": "33S", "quadrupole_coupling_size_MHz": 38.3, "highest_NQR_line_MHz": 21.0}}}, "structure": {"cell": {"a": 7.427, "b": 8.756, "c": 11.324, "alpha": 107.57, "beta": 106.06, "gamma": 90.82}, "sites": [["Cu", "2i", 0.1033, 0.1693, 0.3469], ["C", "2i", 0.0528, 0.1599, 0.7815], ["C", "2i", 0.0602, 0.8012, 0.3244], ["C", "2i", 0.1319, 0.8446, 0.904], ["C", "2i", 0.1749, 0.2923, 0.8946], ["C", "2i", 0.1906, 0.8997, 0.437], ["C", "2i", 0.2876, 0.8285, 0.5391], ["C", "2i", 0.3584, 0.297, 0.6027], ["C", "2i", 0.4002, 0.9662, 0.143], ["C", "2i", 0.4779, 0.6122, 0.7587], ["N", "2i", 0.0563, 0.008, 0.7835], ["N", "2i", 0.1552, 0.9888, 0.8987], ["N", "2i", 0.2338, 0.0569, 0.4572], ["N", "2i", 0.3444, 0.1416, 0.5783], ["H", "2i", 0.0448, 0.6754, 0.3173], ["H", "2i", 0.1362, 0.2996, 0.9823], ["H", "2i", 0.1607, 0.4071, 0.8759], ["H", "2i", 0.2518, 0.6988, 0.505], ["H", "2i", 0.2467, 0.881, 0.6273], ["H", "2i", 0.3224, 0.2684, 0.9126], ["H", "2i", 0.3075, 0.0592, 0.1652], ["H", "2i", 0.3298, 0.6205, 0.754], ["H", "2i", 0.4398, 0.8571, 0.5657], ["H", "2i", 0.4337, 0.3153, 0.1457], ["H", "2i", 0.5119, 0.6531, 0.6849], ["H", "2i", 0.504, 0.0059, 0.1039], ["H", "2i", 0.4717, 0.9359, 0.2299], ["S", "2i", 0.0351, 0.3071, 0.2136], ["S", "2i", 0.213, 0.3909, 0.504], ["S", "2i", 0.2616, 0.783, 0.0318], ["S", "2i", 0.4654, 0.5911, 0.2584]], "relaxed_in": "r²SCAN+rVV10", "starting_structure": "a measured one from the Crystallography Open Database"}, "ground_state": {"method": "r²SCAN+rVV10", "program": "dft", "energy_above_hull_meV_per_atom": 241, "magnetic_order": "none"}, "notes_on_the_results": {"notes": ["By Löwdin's projections, Cu's d orbitals hold 9.42 electrons, and dxy + dx²−y² − (dxz + dyz)/2 − dz² is −0.39, with z along the axis of Vzz. These counts move charge from anions to cations, so they compare only between sites with like neighbours, and to about 0.03 electron. A positive imbalance makes Vzz more positive, but uneven p orbitals, which aren't counted, often outweigh it.", "Where the asymmetry is near 1, Vzz's sign and axis say little."]}, "run_times": {"this_property": ["r²SCAN+rVV10 single point with electric field gradients (62 atoms, 72 k-points): 34 s on 16 vCPUs (AMD EPYC).", "r²SCAN+rVV10 single point (62 atoms, 72 k-points): 52 s on 16 vCPUs (AMD EPYC).", "Together these used 23 vCPU-minutes."]}}